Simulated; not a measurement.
{"step": "CH3NC(CH3)NCH2* → CH3NC(CH3)NCH* + H*", "face": "Ru(0001)", "about": "Part of a network of reactions for the thermal atomic layer deposition of Ru on itself. The slab was cut from the crystal at rev-vdW-DF2's lattice (a = 2.711, c = 4.276 Å), and is 6.4 Å thick, with its lowest 50% of atoms held. In rev-vdW-DF2's tests of this slab with Cl, CO and an adatom, a finer k-mesh than the energies' moved an energy of adsorption by up to 0.01 eV (0.5%), a wider cell (where the site was the same) by 0.01 eV (0.6%), and more held layers by 0.07 eV (3.3%), where the percentages are of those energies' mean size.", "method": "Plane-wave PAW DFT in our DFT code. rev-vdW-DF2 made the structures and vibrations, from starts that learned potentials proposed, and r²SCAN+rVV10, optB88-vdW and RPBE are single points on those structures. optB88-vdW is close kin to rev-vdW-DF2, so their agreement shows little, and RPBE has no dispersion, so it binds large fragments too weakly. A star marks what is adsorbed. Each fragment is alone in its cell on a clean face, where a film that grows is crowded and rough. Energies are electronic, with no zero-point energy unless they say so. The slab is Ru64, with its lowest 32 atoms held, in a cell of 1.02 nm² by 25 Å, with a dipole correction. Its k-mesh is 2×2 shifted for structures and 3×3 shifted for energies, which are extrapolated from a Gaussian smearing of 0.2 eV. Each energy had a search for lower electronic states. rev-vdW-DF2's also tested for a magnet, and the other methods have spin only where it found one. Wavenumbers are with the slab held still, so by the reduced mass the stretch of a bond to one of its atoms is too low, by up to about half where that atom is much the lighter. Reactants and products are each at their lowest found, and apart, from runs that aren't among those timed here. Free molecules and solids were relaxed in rev-vdW-DF2 too, in cells and meshes of their own, and each method has one cutoff for them and the slab. Atoms count as bonded within 1.22 times the sum of their covalent radii plus 0.1 Å, and hollows of different stacking aren't told apart.", "search": "The learned potential PET-MAD began 18 scans and 40 guesses with the bonds half made, and refined the lowest, which it also tried at 24 other places. Another learned potential climbed from 32 copies of the lowest tops. DFT tried 2 of the lowest paths, and a lower one may exist. Moves between sites and conformers are taken to be faster than the step. One calculator jumped between all these structures, which is the likely cause of any warning on its trajectory's energy.", "known_errors": ["Against 15 barriers of small molecules on Ru, Rh, Ir and NiAl, derived from measurements (three are those of functionals that match molecular beams, one of them RPBE), the mean absolute error was 0.41 eV (46% of the mean size) in rev-vdW-DF2, 0.50 (55%) in r²SCAN+rVV10, 0.35 (39%) in optB88-vdW and 0.16 (18%) in RPBE. On average rev-vdW-DF2 put the 7 from the gas 0.56 eV (77%) too low, the 5 splittings on the surface 0.29 eV (31%) too low and the 3 recombinations 0.28 eV (22%) too high. In rev-vdW-DF2, 29 differences between them of over 0.2 eV (0.87 on average) were 58% off, and 86% had the right sign. So rev-vdW-DF2 missed our pass mark (0.2 eV and 25%, with differences under 50% off and 85% right in sign). RPBE met it. Trends between faces are barely tested. No measured case had a halogen, a precursor or a large ligand, or was on Mo or a silicide.", "A random 162 steps were searched again on PET-MAD alone, about three times as hard and from another seed. In rev-vdW-DF2 its top was over 0.1 eV lower (about 14% of a typical barrier) in 24, and that much higher in 11. Only 10 of the lower ones were converged saddles that lead to the products, and those were at most 0.5 eV lower.", "As a test of the program alone, VASP made r²SCAN+rVV10 single points on the same structures for 1099 steps of smaller fragments without spin. Its barriers differed from our DFT code's by a mean 0.004 eV (0.6% of their mean size), and by at most 0.03."], "outcome": "The top is a saddle that was converged on DFT's forces, with a negative curvature along its mode. DFT relaxations from its two sides gave the structures before and after it. Those could stop at 0.05 eV/Å, so either may be a shelf and no true minimum.", "top_above_the_reactants_eV": {"rev-vdW-DF2": 0.47, "r²SCAN+rVV10": 0.43, "optB88-vdW": 0.56, "RPBE": 0.51, "range": "0.13 eV, 26% of their mean size (0.13 eV without RPBE)"}, "top_above_the_free_molecule_eV": {"rev-vdW-DF2": -2.94, "r²SCAN+rVV10": -3.32, "optB88-vdW": -2.78, "RPBE": -1.23, "range": "2.09 eV, 81% of their mean size (0.54 eV without RPBE)", "signs": "agree"}, "reaction_energy_eV": {"rev-vdW-DF2": -0.17, "r²SCAN+rVV10": -0.23, "optB88-vdW": -0.07, "RPBE": -0.11, "range": "0.16 eV, 110% of their mean size (0.16 eV without RPBE)", "signs": "agree"}, "rates": {"about": "By transition-state theory, at kT/h over the highest in free energy of the top and the two sides, with no tunnelling, diffusion or count of equivalent paths. Where two fragments meet, a constant is per site, and is to be multiplied by both coverages. The adsorbate's atoms vibrate harmonically on a rigid slab, with imaginary modes and those under 50 cm⁻¹ raised to that, which understates the entropy of what is loosely bound.", "°C": [200, 300, 400], "forward": {"rev-vdW-DF2_zero_point_change_to_the_top_eV": -0.14, "rev-vdW-DF2_prefactor_over_the_top_at_300_°C_per_s": "7.2e+12", "log10_rate_constant_per_s": {"rev-vdW-DF2": [9.4, 10.0, 10.5], "r²SCAN+rVV10": [9.7, 10.3, 10.8], "optB88-vdW": [8.4, 9.2, 9.8], "RPBE": [8.9, 9.7, 10.2], "range": [1.3, 1.1, 1.0], "range_without_RPBE": [1.3, 1.1, 1.0]}}, "backward": {"rev-vdW-DF2_zero_point_change_to_the_top_eV": 0.0, "rev-vdW-DF2_prefactor_over_the_top_at_300_°C_per_s": "6.1e+12", "log10_rate_constant_per_s": {"rev-vdW-DF2": [6.0, 7.2, 8.1], "r²SCAN+rVV10": [5.7, 7.0, 7.9], "optB88-vdW": [6.0, 7.3, 8.1], "RPBE": [6.2, 7.4, 8.2], "range": [0.5, 0.4, 0.3], "range_without_RPBE": [0.3, 0.3, 0.2]}}, "from_the_gas": {"about": "Of an ideal gas that is trapped at every collision, and then either leaves or takes this step, on 15 sites a nm².", "collisions_per_site_and_s_at_10_Pa": [8800.0, 8000.0, 7400.0], "log10_chance_per_collision": {"rev-vdW-DF2": [0.0, 0.0, 0.0], "r²SCAN+rVV10": [0.0, 0.0, 0.0], "optB88-vdW": [0.0, 0.0, 0.0], "RPBE": [0.0, 0.0, 0.0], "range": [0.0, 0.0, 0.0], "range_without_RPBE": [0.0, 0.0, 0.0]}}}, "in_rev-vdW-DF2": {"apart": {"CH3NC(CH3)NCH2*": "C to 1 Ru; N to 2 Ru; N to 1 Ru", "CH3NC(CH3)NCH*": "C to 2 Ru; N to 2 Ru; N to 1 Ru", "H*": "H to 3 Ru"}, "along_the_path": {"before": {"eV_against_the_top_on_the_structures_mesh": -0.19, "parting_C1–H3_Å": 1.16, "bonded": "C to 2 Ru; H to 1 Ru; N to 2 Ru; N to 1 Ru"}, "top": {"eV_against_the_top_on_the_structures_mesh": 0.0, "parting_C1–H3_Å": 1.53, "bonded": "C to 2 Ru; H to 1 Ru; N to 2 Ru; N to 1 Ru"}, "after": {"eV_against_the_top_on_the_structures_mesh": -0.58, "parting_C1–H3_Å": 2.79, "bonded": "C to 2 Ru; H to 3 Ru; N to 2 Ru; N to 1 Ru"}}, "at_the_top": {"bonds_to_the_slab_Å": {"C1–Ru(s)": [2.07, 2.2], "H3–Ru(s)": [1.68], "N4–Ru(s)": [2.14, 2.16], "N10–Ru(s)": [2.12]}, "own_bonds_Å": {"C1–N4": 1.39, "N4–C5": 1.39, "C5–C6": 1.5, "C5–N10": 1.3, "N10–C11": 1.46}, "bader_charge_e": -0.55, "bader_charges_e": {"C1": 0.16, "N4": -1.12, "C5": 0.99, "C6": 0.02, "N10": -1.1, "C11": 0.32}, "work_function_eV": {"clean": 5.3, "with_it": 3.76}, "d_band_centre_of_the_bonded_atoms_when_clean_eV": -1.46, "largest_move_of_a_slab_atom_Å": 0.11, "wavenumbers_cm-1": "807i 42 80 90 107 145 206 234 274 295 340 359 511 527 570 585 649 804 876 962 998 1046 1073 1114 1182 1197 1300 1349 1380 1409 1421 1436 1439 1536 1779 2908 2938 2974 2994 3002 3007 3049", "structure_Å": "C1 0.00 0.00 1.72; H2 -0.64 -0.24 2.57; H3 0.98 -1.17 1.75; N4 0.67 1.22 1.71; C5 0.57 2.23 2.65; C6 0.42 1.88 4.10; H7 1.05 2.52 4.73; H8 0.70 0.83 4.27; H9 -0.62 2.02 4.42; N10 0.63 3.45 2.18; C11 0.61 4.57 3.11; H12 1.55 4.61 3.70; H13 0.53 5.50 2.54; H14 -0.25 4.51 3.80; Ru(s) 0.65 -1.13 0.10; Ru(s) -0.75 1.27 0.08; Ru(s) 1.98 1.27 0.02; Ru(s) 0.63 3.65 0.07"}}, "notes": ["No barrier was sought between the gas and its adsorbed state."], "run_times": ["a search for a fragment's poses with the learned potential PET-MAD (78 atoms): 239 s on 16 vCPUs (AMD EPYC).", "a search for a step's saddles with the learned potential PET-MAD (78 atoms): 377 s on 16 vCPUs (AMD EPYC).", "rev-vdW-DF2 search for a saddle and its ends in our DFT code, with the learned potential PET-MAD choosing the steps (78 atoms): 441 s on 16 vCPUs (AMD EPYC).", "rev-vdW-DF2 relaxation of a slab in our DFT code (64 atoms): 29 s on 16 vCPUs (AMD EPYC).", "rev-vdW-DF2 single point on a slab in our DFT code, with a search for lower electronic states, 3 runs (64 to 78 atoms): 18 to 319 s each on 16 vCPUs (AMD EPYC).", "r²SCAN+rVV10 single point on a slab in our DFT code, with a search for lower electronic states, 2 runs (64 to 78 atoms): 115 to 139 s each on 16 vCPUs (AMD EPYC).", "optB88-vdW single point on a slab in our DFT code, with a search for lower electronic states, 2 runs (64 to 78 atoms): 35 to 49 s each on 16 vCPUs (AMD EPYC).", "RPBE single point on a slab in our DFT code, with a search for lower electronic states, 2 runs (64 to 78 atoms): 31 to 36 s each on 16 vCPUs (AMD EPYC).", "searches for saddles and their ends with a learned potential, and not DFT (78 atoms): 21 s on one shared H100.", "rev-vdW-DF2 force constants of an adsorbate by finite differences in our DFT code, 3 runs (78 atoms): 327 to 403 s each on 16 vCPUs (AMD EPYC)."]}